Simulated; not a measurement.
{"title": "Infrared bands before and after a step. H(g) + Cl* → HCl(g), at a surface Ge atom next to Ge on Cl-covered Si(001)-2×1", "sort": "abstraction by a radical", "process": "epitaxy on Si from the vapour, or its doping, pretreatment or contamination", "equation": "H(g) + Cl* → HCl(g)", "surface": "Cl-covered Si(001)-2×1: rows of dimers, eight to a cell. Each dangling bond bears Cl. The site is the two atoms of one dimer (Ge and Ge), which each bear Cl. The step takes place at the first of those two atoms. In the equation, * marks a group on the surface.", "molecules": ["atomic hydrogen"], "series": [{"series": "abstraction by a radical, as the site's atoms change (reaction: H(g) + Cl* → HCl(g); crystal: Si; face: (001)-2×1; cover of the other sites: Cl)", "what_changes": "the site's atoms", "here": "at a surface Ge atom next to Ge"}, {"series": "abstraction by a radical, as the reaction changes (crystal: Si; face: (001)-2×1; cover of the other sites: Cl; at a surface Ge atom next to Ge)", "what_changes": "the reaction", "here": "H(g) + Cl* → HCl(g)"}], "method": {"structures": "The slab has 7 atomic layers, and was built at the bulk's r²SCAN+rVV10 lattice constants. Its lowest two layers are held, as is the underside's ending of H. The top's reconstruction and cover were chosen, and weren't tested against others. A learned potential (or in a few steps a rule) proposed the step's product, and r²SCAN+rVV10 in our DFT code relaxed it and the surface before the step. Lower forms may exist. The periodic cell is 15.37 by 15.37 Å at 90°, with about 10 Å of vacuum along z. For this record each method relaxed all but the 64 held atoms again, in that same cell, by our quasi-Newton optimiser on VASP's forces, to 0.015 eV/Å unless a doubt says otherwise.", "dft": "Plane-wave PAW DFT in VASP 6.6.1, with a cutoff of 520 eV, the single k-point (0.25, 0.25), Gaussian smearing of 0.02 eV, a dipole correction, and no spin unless a note says so. A value is r²SCAN+rVV10's unless it names another method.", "vibrations": "Each method's force constants are from central differences of its forces, at ±0.03 Å, or ±0.015 Å for an H on C, N, O, F or another H. Only the atoms whose positions are listed move: the added and the reacting groups, some other groups whose bond to H the step stretches, shortens or turns, and some of the atoms that hold them. The others are held in place, and atoms that a translation of the slab relates share their constants.", "bands": "A band gathers nearby modes with one assignment, and gives their summed intensity and their mean wavenumber, weighted by the intensities of r²SCAN+rVV10's modes. Another method's modes, and those with every moving H replaced by D, are matched by overlap, and left out where that is poor. Modes under 300 cm⁻¹ aren't given, nor the slab's own, nor most that are dark because like groups move out of phase. A band's coupling is the kinetic energy that the held neighbours would have as free masses, as a share of its own. It's stated from 4%, where the band is less sure, and the band is left out from 8%, or from 30% for a ligand's own motion. Some that are given still lie among the slab's own phonons, and would mix with them.", "assignments": "Our code makes the assignments, by each bond's share of the potential energy and the bends' kinetic energies. Shares are rough for bends, and for bonds in a ring or a bridge, so a name with a share under half is unsure too. “On” lists a group's bonded neighbours, and a dash says nothing of a bond's order. A force constant is the Cartesian one between the bond's two atoms, along the bond, and not a valence one.", "intensities": "An intensity is the usual double-harmonic one, per mole of cells, for only the named directions of the field. The normal one is from the slope of the whole cell's dipole, so it includes the slab's screening, and is that for a field in the vacuum. That slope is found from the forces in fields of ±0.1 V/Å. The in-plane one sums both directions, from PBEsol's Born charges by perturbation theory, with no dipole correction. These are rough on so few k-points, and what their sum misses zero by is taken off the slab's own heavy atoms. "}, "known_errors": ["Against 31 measured bands of groups on semiconductors, r²SCAN+rVV10's wavenumbers (with anharmonicity for stretches of H, and otherwise harmonic) are a median 0.6% off, or 12 cm⁻¹, with 12 too high. 30 are within 6%, and the worst is 7% off. Of 23 differences of 20 cm⁻¹ or more between like bands, 23 have the right sign, and their median error is 30%. That passed our marks, which were a median of 2.5%, nine in ten within 6%, four signs in five, and differences to 50%.", "Intensities weren't checked on surfaces. In 21 measured bands of 8 small gases, r²SCAN+rVV10's are a median 18% off, and lie between 0.7 and 1.6 times the measured ones, which are themselves unsure by 10 to 20%.", "On 10 structures, letting one more shell of atoms move moved the bands above 1200 cm⁻¹ by a median of under 0.1% (at most 0.9%), and moved or split the lower ones by a median 0.7% (at most 7.4%). The former's intensities of over 10 km/mol changed by a median of under 1% (at most 87%).", "On 10 structures, a cutoff of 800 eV with finer grids (or on a metal a finer k-mesh and semicore shells) moved the bands above 1200 cm⁻¹ by a median 0.4% (at most 0.9%), and moved or split the lower ones by a median 0.2% (at most 2.1%). The former's intensities of over 10 km/mol changed by a median 3% (at most 25%).", "Wavenumbers are unscaled, and are for this one structure at rest, with its periodic images moving in phase. Overtones, Fermi resonances, line widths, temperature, other conformers and sites, and coupling to groups that are held are all left out."], "before_the_step": {"moving_atoms": "GeCl", "modes_given": "1 of 6", "bands": [{"assignment": "Ge–Cl stretch of Cl on Ge", "at": "Cl159", "modes": 1, "harmonic_per_cm": {"r²SCAN+rVV10": 405, "rev-vdW-DF2": 386, "PBEsol": 396}, "normal_intensity_km_per_mol": {"r²SCAN+rVV10": 8.3, "rev-vdW-DF2": 7.4, "PBEsol": 7.5}, "in_plane_intensity_km_per_mol": {"PBEsol": 21}, "bond_Å": {"r²SCAN+rVV10": 2.162, "rev-vdW-DF2": 2.179, "PBEsol": 2.162}, "force_constant_eV_per_Å2": 12.9}], "agreement": "rev-vdW-DF2's wavenumbers lie a mean 4.7% below r²SCAN+rVV10's. PBEsol's wavenumbers lie a mean 2.2% below r²SCAN+rVV10's.", "positions_Å": "Ge11 8.36 7.69 13.75; Cl159 7.61 7.69 15.77"}, "notes": ["No bands were calculated after the step, where the reacting site has only bare atoms."], "run_times": ["r²SCAN+rVV10 relaxation in VASP, after a rough warm-up in PBEsol (160 atoms): 1,454 s on 32 vCPUs (AMD EPYC).", "r²SCAN+rVV10 force constants and dipole derivatives by finite differences in VASP, after a rough warm-up in PBEsol (160 atoms): 6,663 s on 32 vCPUs (AMD EPYC).", "r²SCAN+rVV10 forces in two fields along the normal in VASP, after a rough warm-up in PBEsol (160 atoms): 1,628 s on 32 vCPUs (AMD EPYC).", "rev-vdW-DF2 relaxation in VASP, after a rough warm-up in PBEsol (160 atoms): 1,772 s on 16 vCPUs (Intel Xeon).", "rev-vdW-DF2 force constants and dipole derivatives by finite differences in VASP, after a rough warm-up in PBEsol (160 atoms): 6,994 s on 16 vCPUs (AMD EPYC).", "rev-vdW-DF2 forces in two fields along the normal in VASP, after a rough warm-up in PBEsol (160 atoms): 1,792 s on 16 vCPUs (AMD EPYC).", "PBEsol relaxation in VASP, after a rough warm-up in PBEsol (160 atoms): 727 s on 16 vCPUs (Intel Xeon).", "PBEsol force constants and dipole derivatives by finite differences in VASP, after a rough warm-up in PBEsol (160 atoms): 3,076 s on 16 vCPUs (Intel Xeon).", "PBEsol Born charges by perturbation theory in VASP, after a rough warm-up in PBEsol (160 atoms): 4,109 s on 16 vCPUs (AMD EPYC).", "PBEsol forces in two fields along the normal in VASP, after a rough warm-up in PBEsol (160 atoms): 950 s on 16 vCPUs (AMD EPYC)."]}